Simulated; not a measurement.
{"formula": "Ca5CuO6", "space_group": "C2/m", "property": "relaxed structure and formation energy", "method": {"name": "r²SCAN", "program": "dft", "known_error": "On oxides and halides in our tests, it missed measured formation enthalpies by 0.07 eV per atom and volumes by 1% on average. Its competing phases and elements may have used one too. Put on one zero, their energies agreed within 0.13 meV per atom in nine of ten, but about one magnetic run in fifty ended in another state."}, "notes": ["A learned potential took the relaxation's first steps, and DFT finished it. No distortion of lower symmetry was looked for, except any that an order of spins or orbitals brings, so the crystal may be unstable against one.", "The hull is built from a list of measured and predicted phases of these elements, in the same method. Most of those were relaxed by a learned potential and then loosely by DFT, which in a few left the potential's cell as it was.", "In our tests the cohesive energies of 22 transition metals missed by 0.4 eV per atom on average, and a compound carries its elements' errors in proportion.", "A label such as Ca1 counts that element's sites, in the structure's order.", "The formation energy is relative to fcc Ca, fcc Cu and O₂ molecules.", "Our list of phases has no other structure of this formula, so none was compared.", "Its gap is called direct or indirect in the zone of the magnetic cell, which is twice as large as the crystal's primitive cell and folds its bands.", "r²SCAN can choose the wrong magnetic order, or give one to a crystal that really has none."], "caution": "Some of these results are doubtful; see the notes after them.", "values": {"formation_energy_eV_per_atom": -2.725, "energy_above_hull_meV_per_atom": 94, "cohesive_energy_eV_per_atom": 5.34, "band_gap_eV": 0.9, "gap_is_direct": false, "least_direct_gap_eV": 0.95, "density_g_per_cm3": 3.81, "volume_Å3_per_atom": 13.08, "magnetic_order": "antiferromagnetic", "kind_of_order_is_decided_in_this_method": false, "net_moment_μB_per_formula_unit": 0.0, "dimensions_of_bonding": 3, "is_polar": false, "nearest_neighbours_Å": {"Cu–O": 2.06, "Ca–O": 2.3}, "neighbours": {"Ca1": "6 O (4 at 2.35 and 2 at 2.55 Å) [CaO₆ octahedron]", "Ca2": "6 O (2 at 2.30, 2 at 2.37 and 2 at 2.38 Å) [CaO₆ octahedron, angles 85 to 95°]", "Ca3": "6 O (2 at 2.30, 2 at 2.40 and 2 at 2.41 Å) [CaO₆ octahedron, angles 84 to 94°]", "Cu": "6 O (2 at 2.06 and 4 at 2.41 Å, the nearest two 180° apart) [CuO₆ octahedron, uneven bonds]", "O1": "1 Cu at 2.06 Å and 5 Ca (2 at 2.38, 2 at 2.41 and 1 at 2.55 Å)", "O2": "5 Ca at 2.30 to 2.40 Å and 1 Cu at 2.41 Å"}, "shortest_distances_of_other_pairs_Å": {"Ca–Ca": 3.28, "Ca–Cu": 3.3}, "lowest_mixture_of_other_formulas": [{"formula": "CaO", "space_group": "Fm-3m", "share_of_atoms": 0.5, "formation_energy_eV_per_atom": -3.219, "structure_is_from": "the Materials Project"}, {"formula": "Ca2CuO3", "space_group": "Immm", "share_of_atoms": 0.5, "formation_energy_eV_per_atom": -2.418, "structure_is_from": "the Materials Project"}], "energy_above_that_mixture_meV_per_atom": 94}, "structure": {"cell": {"a": 5.713, "b": 10.109, "c": 5.704, "beta": 107.64}, "sites": [["Ca", "2a", 0, 0, 0], ["Ca", "4g", 0, 0.3359, 0], ["Ca", "4h", 0, 0.1698, 0.5], ["Cu", "2d", 0, 0.5, 0.5], ["O", "4i", 0.2747, 0, 0.7223], ["O", "8j", 0.2428, 0.1662, 0.2427]], "relaxed_in": "r²SCAN", "before_relaxation": {"source": "a calculated one from the Alexandria database", "space_group": "C2/m", "cell": {"a": 5.766, "b": 10.225, "c": 5.756, "beta": 107.4}, "sites": [["Ca", "2a", 0, 0, 0], ["Ca", "4g", 0, 0.3361, 0], ["Ca", "4h", 0, 0.1699, 0.5], ["Cu", "2d", 0, 0.5, 0.5], ["O", "4i", 0.2729, 0, 0.7237], ["O", "8j", 0.2402, 0.1675, 0.2407]]}}, "notes_on_the_results": {"notes": ["Through their 6 O, Ca1 and Ca2 each share edges with 10 Ca and 2 Cu, and corners with 4 Ca (Ca–O–Ca 168 to 178°) and 2 Cu. Through its 6 O, Ca3 shares edges with 9 Ca and 3 Cu, and corners with 6 Ca (Ca–O–Ca 168 to 178°). Through its 6 O, Cu shares edges with 12 Ca, and corners with 6 Ca.", "The magnetic order is undecided, since the lowest states are too close to rank with confidence.", "The gap depends on the order: in r²SCAN and on the same k-points, another state, with a net moment of 1.0 μB per formula unit, has a gap that is 0.10 eV narrower.", "Without a U, the gap in r²SCAN of a compound with moments on an open d shell can be several times too narrow."]}, "run_times": {"relaxation_and_ground_state": ["The learned potential PET-MAD, first guess at the structure, which DFT may not use (12 atoms): 16 s on 4 vCPUs (AMD EPYC).", "r²SCAN single point, 7 runs (12 atoms): from 11 s (5×5×5 k-mesh, spin-polarised, light settings) to 16 s (144 k-points, spin-polarised, light settings) on 4 vCPUs (AMD EPYC), summing to 99 s.", "r²SCAN single point, 10 runs (spin-polarised): from 8 s (24 atoms, 60 k-points, light settings) to 20 s (24 atoms, 147 k-points) on 16 vCPUs (AMD EPYC), summing to 2.1 min.", "r²SCAN relaxation (12 atoms, 5×5×5 k-mesh, spin-polarised, 6 steps): 8 s on 16 vCPUs (AMD EPYC).", "r²SCAN single point with band energies, 2 runs (24 atoms, 147 k-points, spin-polarised): 25 s (bands at 47 k-points) and 51 s (bands at 153 k-points) on 16 vCPUs (AMD EPYC).", "Together these used 63 vCPU-minutes."]}}